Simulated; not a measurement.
{"formula": "Mg3Ti3In2", "space_group": "Amm2", "property": "a calculation that gave no result", "of": {"calculation": "magnetocrystalline anisotropy", "settings": {"functional": "r2SCAN", "self-consistent": false}}, "method": {"name": "magnetocrystalline anisotropy, for the crystal as relaxed in r²SCAN", "program": "dft"}, "notes": ["The remaining notes are on the crystal's structure and ground state.", "r²SCAN can give a metal moments that are too large, or that the real one lacks, and can choose the wrong order."], "structure": {"cell": {"a": 4.884, "b": 6.239, "c": 10.417}, "sites": [["Mg", "2a", 0, 0, 0], ["Mg", "4e", 0.5, 0.2438, 0.445], ["Ti", "2b", 0.5, 0, 0.7063], ["Ti", "4d", 0, 0.2581, 0.7557], ["In", "2a", 0, 0, 0.5179], ["In", "2b", 0.5, 0, 0.1967]], "relaxed_in": "r²SCAN", "starting_structure": "a calculated one from the Open Quantum Materials Database"}, "ground_state": {"method": "r²SCAN", "program": "dft", "energy_above_hull_meV_per_atom": 48, "magnetic_order": "ferromagnetic"}, "notes_on_the_results": {"notes": ["The anisotropy is not settled, since the spins' response to spin–orbit coupling could not be solved."]}, "run_times": {"this_calculation": ["r²SCAN single point with force-theorem magnetic anisotropy, stopped by an error (8 atoms, 288 k-points, spin-polarised): 48 s on 16 vCPUs (AMD EPYC)."]}}